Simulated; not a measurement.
{"property": "core-level binding energies and their shifts (XPS)", "surface": "bare CoSi₂(111), ending in a Si–Co–Si trilayer", "species": "W(CO)6 (hexacarbonyltungsten), after a reaction on the surface. It is split into C5O5W (bonded to the surface's Co and Si) and CO (bonded to the surface's Co). Within the adsorbate 1 W–C bond opened.", "structure_from": "r²SCAN+rVV10 in our DFT code relaxed it, after a search with a learned potential. That search was for the whole adsorbate and met this product on the way, so other products may lie lower, and the barrier to it wasn't calculated. In that functional it lies at -2.24 eV from the clean slab and the free adsorbate.", "series": ["Core levels of the products of the adsorption of the metal carbonyls on bare CoSi₂(111), ending in a Si–Co–Si trilayer, changing the metal", "Core levels of the products of the adsorption of compounds of W on bare CoSi₂(111), ending in a Si–Co–Si trilayer, changing the ligands", "Core levels of the products of the adsorption of W(CO)6 on bare silicides and aluminides, changing the compound"], "slab": "The slab was cut from the bulk crystal, with 3 Si–Co–Si trilayers. The lowest is held at the bulk's places. Here its cell has 54 Si, 27 Co, W, 6 C and 6 O in all, on 1.10 nm², which makes 0.91 of the added species per nm².", "definition": "A binding energy is the energy that takes one electron out of that atom's core shell, with the other electrons relaxed and the nuclei held, as in the main line of an X-ray photoelectron spectrum (XPS). It counts from the Fermi level. For a shift from a gas, the clean face's work function is added. A shift is this line less the other, so that a positive one is a higher binding energy. Its initial-state part is the change in the depth of the shell's Kohn–Sham level without a hole, and its final-state part is the rest, which is negative where the hole is better screened. Satellites, multiplets and vibrations are left out.", "method": "Plane-wave PAW DFT in VASP 6.6.1, in r²SCAN, RPBE and PBEsol, all on that one structure, with a cutoff of 450 eV, real-space projectors, Gaussian smearing of 0.15 eV, a shifted 3×3 mesh, and the Coulomb kernel cut off across the vacuum. The PAW files are Si_GW, Co, W_sv_GW, C and O. Each energy is the difference of two self-consistent total energies, with and without the hole (ΔSCF). The hole is spherical and has no spin, and the rest of the core is frozen. The runs have no spin. The electron goes to the Fermi level. Our own classical correction, for a charge and its mirror image with the calculated dipole, takes out the repulsion of the hole's periodic images. Charges are Bader's, from critic2, and count the hole's own. They're only a rough guide to a shift, since a hole makes its atom's basin swell, and the border between two atoms of one element moves easily. So a species' gain of Bader electrons overstates what the hole draws from the slab, most of all where its atom is bonded to the surface. A bond here is a distance within about 0.4 Å of the sum of two covalent radii.", "scale": "The calculation gives only differences, so each functional is made to match one measured line of each element, which no shift depends on: W 4f7/2 at 31.4 eV from the Fermi level in tungsten (as given by the X-Ray Data Booklet); C 1s at 290.84 eV in CH4 gas (as given by Wang and Chong, 2025); O 1s at 539.9 eV in H2O gas (as given by Ozaki et al., 2016); Co 2p3/2 at 778.06 eV from the Fermi level in CoTe₂ (as given by Shelke et al., 2025); Si 2p3/2 at 107.1 eV in SiH4 gas (our estimate from the 107.3 eV that Ozaki et al., 2016 give for Si 2p, which we take for the doublet's centre).", "known_errors": "Our lab check was on faces of metals, clean and with atoms or small molecules. r²SCAN missed 19 measured shifts of the substrate's own top atoms by 0.07 eV on average, or 20% of their mean size (RPBE by 0.06 eV and PBEsol by 0.06 eV), and by 0.1 at most, and had the right sign in 15 of the 15 of 0.2 eV or more. It missed 34 binding energies by 0.20 eV on average, or 0.05% (RPBE by 0.26 eV and PBEsol by 0.27 eV), and by 0.7 at most. In a change of those from one species or surface to another it missed by 0.29 eV, or 23% of the changes' mean size. That met our own marks. It had no case like this one, with such a species on this sort of substrate, so these values' errors may be larger. A transition metal's own line in a compound is less sure: r²SCAN missed 6 measured shifts of Ti, Cr, Fe and Co between gases by 0.45 eV on average, or 18% (HSE06 by 0.30 eV). The scale of W and Co is set in a metallic crystal, and carries over to other materials less well. On such scales r²SCAN's binding energies of gases were off from measurements by -0.1 to +0.1 eV for Sn, -1.2 to -0.3 eV for Ti, -1.1 to -0.3 eV for Cr, +0.3 to +0.4 eV for Fe and +0.2 to +0.9 eV for Co (at most 0.3%), and no other element was tested. A distance between such a line and another element's has that error too, and shifts between like compounds should be surer. On the molecules by which we chose the PAW files, r²SCAN's shifts differed on average from those of all-electron PySCF, whose whole core relaxes, by 0.07 eV for W (1%; 4 molecules; 0.03 eV in the final-state part alone), 0.05 eV for C (1%; 10 molecules; 0.03 eV in the final-state part alone), 0.03 eV for O (2%; 8 molecules; 0.05 eV in the final-state part alone), 0.04 eV for Co (5%; 2 molecules; 0.17 eV in the final-state part alone) and 0.18 eV for Si (7%; 6 molecules; 0.11 eV in the final-state part alone). In tests on Al, Cu or Ru, a line moved by 0.02 eV on average and 0.07 at most with the holes twice as far apart, at the same coverage (6 holes, in PBEsol); by 0.01 eV on average and 0.02 at most with a finer k-mesh (6 holes, in PBEsol); by 0.04 eV on average and 0.14 at most with a cutoff of 600 eV and exact projectors (6 holes, in r²SCAN). At the top of a tall species the holes' distance moved one by 0.11 eV. No thicker slab of a metal was tested. No shift of a surface species from a free molecule was checked against measurements, and such a one also has the error of the face's vacuum level. The lines are for this coverage, and include the field of the species in the other cells. In three PBEsol tests outside metals, a quarter of the coverage moved a line by 0.14 to 0.37 eV, or 14 to 27% of the species' change to the vacuum level. A line also depends on its structure: bonds 0.02 Å shorter moved one molecule's Hf 4f by 0.22 eV.", "substrate": {"about": "Its own lines are of a hole in a supercell of 81 atoms of the bulk crystal, at the slab's calculated lattice. The scales' crystals have lattices of their own, so even a pure metal's line can differ a little from the one that sets its scale.", "binding_energy_eV": {"Co 2p3/2": {"r²SCAN": 778.54, "RPBE": 778.61, "PBEsol": 778.59}, "Si 2p3/2": {"r²SCAN": 99.39, "RPBE": 99.5, "PBEsol": 99.58}}, "clean_face's_work_function_eV": {"r²SCAN": 5.29, "RPBE": 5.06, "PBEsol": 5.2}, "work_function_with_the_species_in_r²SCAN_eV": 5.38}, "lines": [{"line": "W 4f7/2", "atom": "W1", "which_is": "W in C5O5W, bonded to 5 C, and to 2 Si and Co of the surface", "atoms_like_it_with_itself": 1, "bond_lengths_ang": {"C": [1.99, 2.05, 2.05, 2.06, 2.06], "surface Si": [2.91, 2.93], "surface Co": [2.95]}, "height_over_the_clean_face's_outermost_heavy_atom_ang": 2.3, "binding_energy_eV": {"r²SCAN": 31.38, "RPBE": 31.41, "PBEsol": 31.38}, "in_r²SCAN": {"bader_charge_without_and_with_the_hole_e": [1.43, 1.1], "species'_gain_of_bader_electrons_with_the_hole": 0.83, "correction_for_the_hole's_images_already_included_eV": -0.02}}, {"line": "C 1s", "atom": "C2", "which_is": "C in CO, bonded to O, and to Co of the surface", "atoms_like_it_with_itself": 1, "bond_lengths_ang": {"O": [1.15], "surface Co": [1.73]}, "height_over_the_clean_face's_outermost_heavy_atom_ang": 1.4, "binding_energy_eV": {"r²SCAN": 285.99, "RPBE": 285.83, "PBEsol": 286.04}, "in_r²SCAN": {"bader_charge_without_and_with_the_hole_e": [0.84, 0.13], "species'_gain_of_bader_electrons_with_the_hole": 1.11, "correction_for_the_hole's_images_already_included_eV": 0.0}}, {"line": "O 1s", "atom": "O3", "which_is": "O in CO, bonded to C", "atoms_like_it_with_itself": 1, "bond_lengths_ang": {"C": [1.15]}, "height_over_the_clean_face's_outermost_heavy_atom_ang": 2.6, "binding_energy_eV": {"r²SCAN": 531.94, "RPBE": 531.9, "PBEsol": 532.02}, "in_r²SCAN": {"bader_charge_without_and_with_the_hole_e": [-1.14, -0.72], "species'_gain_of_bader_electrons_with_the_hole": 0.98, "correction_for_the_hole's_images_already_included_eV": -0.01}}, {"line": "C 1s", "atom": "C4", "which_is": "C in C5O5W, bonded to O and W", "atoms_like_it_with_itself": 5, "bond_lengths_ang": {"O": [1.15], "W": [2.05]}, "height_over_the_clean_face's_outermost_heavy_atom_ang": 2.6, "binding_energy_eV": {"r²SCAN": 286.02, "RPBE": 285.84, "PBEsol": 286.06}, "in_r²SCAN": {"bader_charge_without_and_with_the_hole_e": [0.79, 0.17], "species'_gain_of_bader_electrons_with_the_hole": 0.85, "range_of_the_like_atoms'_initial-state_shifts_from_this_one_eV": [-0.03, 0.1], "correction_for_the_hole's_images_already_included_eV": -0.01}}, {"line": "O 1s", "atom": "O5", "which_is": "O in C5O5W, bonded to C", "atoms_like_it_with_itself": 5, "bond_lengths_ang": {"C": [1.14]}, "height_over_the_clean_face's_outermost_heavy_atom_ang": 5.4, "doubt": "The hole draws much of an electron from the slab, although it lies over 4 Å above the surface. That state may be weak in a spectrum, whose main line would then lie higher.", "binding_energy_eV": {"r²SCAN": 532.42, "RPBE": 532.38, "PBEsol": 532.47}, "in_r²SCAN": {"bader_charge_without_and_with_the_hole_e": [-1.11, -0.71], "species'_gain_of_bader_electrons_with_the_hole": 0.77, "range_of_the_like_atoms'_initial-state_shifts_from_this_one_eV": [-0.19, 0.14], "correction_for_the_hole's_images_already_included_eV": -0.06}}, {"line": "Co 2p3/2", "atom": "Co6", "which_is": "surface Co bonded to 7 Si, and to W of the species", "atoms_like_it_with_itself": 1, "bond_lengths_ang": {"Si": "2.21 to 2.34", "species W": [2.95]}, "height_over_the_clean_face's_outermost_heavy_atom_ang": -0.6, "binding_energy_eV": {"r²SCAN": 778.38, "RPBE": 778.43, "PBEsol": 778.42}, "shifts": [{"from": "the substrate's own line", "eV": {"r²SCAN": -0.16, "RPBE": -0.18, "PBEsol": -0.18}, "initial-state_part_in_r²SCAN_eV": -0.08, "final-state_part_in_r²SCAN_eV": -0.08}], "in_r²SCAN": {"bader_charge_without_and_with_the_hole_e": [-1.24, -0.91], "correction_for_the_hole's_images_already_included_eV": 0.0}}, {"line": "Si 2p3/2", "atom": "Si7", "which_is": "surface Si bonded to 3 Co and Si, and to W of the species", "atoms_like_it_with_itself": 2, "bond_lengths_ang": {"Co": [2.25, 2.29, 2.29], "Si": [2.59], "species W": [2.93]}, "height_over_the_clean_face's_outermost_heavy_atom_ang": 0.0, "binding_energy_eV": {"r²SCAN": 98.87, "RPBE": 99.01, "PBEsol": 99.14}, "shifts": [{"from": "the substrate's own line", "eV": {"r²SCAN": -0.51, "RPBE": -0.49, "PBEsol": -0.44}, "initial-state_part_in_r²SCAN_eV": -0.25, "final-state_part_in_r²SCAN_eV": -0.26}], "in_r²SCAN": {"bader_charge_without_and_with_the_hole_e": [0.45, -0.37], "range_of_the_like_atoms'_initial-state_shifts_from_this_one_eV": [0.0, 0.2], "correction_for_the_hole's_images_already_included_eV": 0.0}}, {"line": "Co 2p3/2", "atom": "Co8", "which_is": "surface Co bonded to 7 Si, and to C of the species", "atoms_like_it_with_itself": 1, "bond_lengths_ang": {"Si": "2.31 to 2.58", "species C": [1.73]}, "height_over_the_clean_face's_outermost_heavy_atom_ang": -0.3, "binding_energy_eV": {"r²SCAN": 779.08, "RPBE": 779.11, "PBEsol": 779.1}, "shifts": [{"from": "the substrate's own line", "eV": {"r²SCAN": 0.54, "RPBE": 0.5, "PBEsol": 0.5}, "initial-state_part_in_r²SCAN_eV": 0.63, "final-state_part_in_r²SCAN_eV": -0.09}], "in_r²SCAN": {"bader_charge_without_and_with_the_hole_e": [-0.62, -0.45], "correction_for_the_hole's_images_already_included_eV": 0.0}}], "agreement_of_the_functionals": {"shifts_whose_sign_they_agree_on": 3, "shifts_whose_sign_they_disagree_on": 0, "their_mean_span": "0.04 eV, or 11% of the shifts' mean size"}, "clean_face's_top_atoms'_binding_energies_in_r²SCAN_eV": ["Si bonded to 3 Co and 3 Si, 0.0 Å deep: 98.54", "Co bonded to 7 Si, 0.7 Å deep: 778.24", "Si bonded to 4 Co and 3 Si, 1.4 Å deep: 99.23", "Si bonded to 4 Co, 2.9 Å deep: 99.33"], "structure": {"about": "In Å, with z along the outward normal. The atoms with lines are numbered, and the rest of the species and the slab's nearest atoms follow.", "cell_ang": [[11.259, 0.0, 0.0], [-5.629, 9.75, 0.0], [0.0, 0.0, 23.0]], "atoms": ["W1 0.00 0.00 0.00", "C2 2.35 3.25 -0.84", "O3 2.40 3.36 0.31", "C4 -0.43 1.97 0.34", "O5 0.02 -0.04 3.13", "Co6 0.46 -0.21 -2.91", "Si7 -1.42 -1.24 -2.24", "Co8 2.29 3.07 -2.56", "O -0.71 3.01 0.74", "C 2.01 0.32 0.31", "O 3.08 0.46 0.69", "C -2.00 -0.32 0.28", "O -3.07 -0.48 0.67", "C 0.31 -2.01 0.28", "O 0.46 -3.09 0.63", "C 0.02 -0.03 1.99", "Si 0.33 1.88 -2.19", "Si 2.34 -1.31 -2.32", "Co -3.31 -0.20 -3.00", "Co -1.45 -3.42 -2.93", "Si 2.31 0.93 -3.68", "Si 0.44 -0.19 -5.21", "Si 0.43 -2.36 -3.74", "Si 4.27 1.93 -2.28", "Si 2.32 5.36 -2.26", "Si -1.43 0.87 -3.74", "Si 0.46 4.14 -3.69", "Si 4.16 4.14 -3.69", "Si 2.31 3.06 -5.15", "Si -3.32 -2.34 -3.76", "Si 0.44 -4.51 -2.31"]}, "run_times": ["the ground state of a slab in VASP, in PBEsol and then RPBE and then r²SCAN (94 atoms): 1,945 s on 16 vCPUs (AMD EPYC).", "a core hole of a slab in VASP, in PBEsol and then RPBE and then r²SCAN, 8 runs (94 atoms): 1,435 to 3,398 s each on 16 vCPUs (AMD EPYC)."]}